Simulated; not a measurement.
{"formula": "NaSbS2", "space_group": "C2/c", "property": "relaxed structure and ground state", "method": {"name": "r²SCAN+rVV10", "program": "dft", "spin_orbit_shift_from": {"band gap": "r²SCAN+rVV10+SOC", "formation energy": "r²SCAN+rVV10+SOC"}, "in_general": "The crystal is relaxed with density functional theory in a plane-wave PAW code, using r²SCAN+rVV10, with spin. That is r²SCAN, a meta-GGA functional, with the nonlocal rVV10 term for dispersion forces. DFT starts from a learned potential's guess (PET-MAD or PET-OMat) where that lies near the starting structure, and from the starting structure too where the guess goes far. A few collinear magnetic orders are tried wherever a moment survives, and the relaxation keeps the starting symmetry unless such an order lowers it. All this is at 0 K, for perfectly ordered crystals, without zero-point energy, spin–orbit coupling or a Hubbard U.", "caveats": ["It was published in P-1, but has C2/c within 0.1 Å."]}, "structure": {"cell": {"a": 8.219, "b": 8.191, "c": 6.834, "beta": 124.68}, "sites": [["Na", "4e", 0, 0.1341, 0.25], ["Sb", "4e", 0, 0.6046, 0.25], ["S", "8f", 0.2232, 0.41, 0.2417]], "relaxed_in": "r²SCAN+rVV10", "starting_structure": "a measured one from the Crystallography Open Database", "before_relaxation": {"space_group": "P-1", "cell": {"a": 5.825, "b": 5.828, "c": 6.833, "alpha": 113.46, "beta": 113.48, "gamma": 90.07}, "sites": [["Na", "2i", 0.1338, 0.3684, 0.2495], ["Sb", "2i", 0.3972, 0.1027, 0.75], ["S", "2i", 0.1907, 0.8681, 0.2594], ["S", "2i", 0.3681, 0.6909, 0.7601]]}}, "values": {"volume_Å3_per_atom": 23.65, "density_g_per_cm3": 3.67, "formation_energy_eV_per_atom": -0.813, "cohesive_energy_eV_per_atom": 3.33, "band_gap_eV": 1.02, "least_direct_gap_eV": 1.09, "formation_energy_with_spin_orbit_eV_per_atom": -0.807, "band_gap_with_spin_orbit_eV": 1.0, "magnetic_order": "none"}, "measured": ["Measured at an unlisted temperature, in space group P-1: a = 5.825 Å, b = 5.828 Å, c = 6.833 Å, α = 113.46°, β = 113.48° and γ = 90.07° (Zhurnal Strukturnoi Khimii 20, 148, 1979; COD 1530128). The relaxed volume is 1.3% smaller. The relaxed crystal is more symmetric than the measured one: its cell's shape differs by strains of up to 0.5%, and its atoms are displaced by up to 0.02 Å."], "notes_on_the_results": {"notes": ["Relaxed NaSbS₂: space group C2/c, 8 atoms in the primitive cell, 23.65 Å³ per atom, 3.67 g/cm³", "The crystal began in space group P-1 with 8 atoms in the primitive cell, and ended within 0.03 Å of this higher symmetry.", "Neighbours: Na has 6 S (2 at 2.89, 2 at 2.90 and 2 at 2.93 Å) [NaS₆ octahedron, angles 79 to 101°]. Sb has 4 S (2 at 2.45 and 2 at 2.77 Å, the nearest two 99° apart) [SbS₄, with angles of 86, 91, 99 and 175°]. S has 2 Sb at 2.45 and 2.77 Å and 3 Na (1 at 2.89, 1 at 2.90 and 1 at 2.93 Å). The shortest Sb–Sb distance is 3.82 Å and Na–Sb 3.85 Å.", "Formation energy: −0.813 eV per atom, from bcc Na (space group Im-3m), rhombohedral Sb (space group R-3m) and orthorhombic S₈ (space group Fddd).", "Magnetism: no moments survive from a start with parallel spins.", "Band gap (r²SCAN+rVV10): 1.02 eV, indirect, from the zone-boundary point k = (0, 1, 0) to a point near k = (0.94, 0, −0.56). The least direct gap is 1.09 eV, at the zone-boundary point k = (0, 1, 0). Here k is in the reciprocal axes of the conventional cell.", "Band gap in r²SCAN+rVV10, with spin–orbit coupling: 1.00 eV, against 1.02 eV without it. With it the gap is direct, or nearly so.", "In r²SCAN+rVV10 the coupling raises the formation energy by 0.006 eV per atom, to −0.807."]}, "run_times": {"this_calculation": ["r²SCAN+rVV10 single point, 2 runs (8 atoms): 10 s (36 k-points) and 42 s (4×4×4 k-mesh, spin-polarised) on 4 vCPUs (Intel Xeon).", "r²SCAN+rVV10 relaxation, 2 runs (8 atoms): 14 s (4×4×4 k-mesh, 9 steps) and 16 s (240 k-points, 8 steps) on 16 vCPUs (AMD EPYC).", "r²SCAN+rVV10 single point with band energies (8 atoms, 4×4×4 k-mesh, bands at 198 k-points): 10 s on 16 vCPUs (AMD EPYC).", "r²SCAN+rVV10 single point with band energies, 3 runs (8 atoms, 4×4×4 k-mesh): from 6 s (bands at 25 k-points) to 20 s (bands at 46 k-points) on 4 vCPUs, summing to 42 s.", "r²SCAN+rVV10+SOC single point with band energies (8 atoms, 36 k-points, bands at 14 k-points): 5 s on 16 vCPUs (AMD EPYC).", "Together these used 18 vCPU-minutes."]}}